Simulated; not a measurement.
{"formula": "BaPdPtGa3", "space_group": "Cmcm", "property": "electric field gradients and quadrupole couplings", "method": {"name": "r²SCAN", "program": "our DFT code", "known_error": "These runs use's own PAW data, which differ from the ground state's."}, "notes": ["The gradients are for atoms at rest. Vzz is the tensor's principal value of largest size. A coupling is the size of eQVzz/h, for the isotope's tabulated quadrupole moment Q (Stone, IAEA, INDC(NDS)-0833, 2021). A site's number counts its element's sites in the structure's order.", "Spin–orbit coupling is left out, which can move the gradients at and beside Pt. In our tests it moved some heavy elements' by next to nothing, and Bi's in Bi₂Se₃ by over half.", "We haven't compared a gradient at Pt with measurement, so the known error doesn't cover it."], "caution": "Some of these results are doubtful; see the notes after them.", "values": {"sites": {"Ba": {"Vzz_1e21_V_per_m2": 1.73, "asymmetry": 0.12, "isotope": "137Ba", "quadrupole_coupling_size_MHz": 9.85, "highest_NQR_line_MHz": 4.94}, "Pd": {"Vzz_1e21_V_per_m2": 3.42, "asymmetry": 1.0, "isotope": "105Pd", "quadrupole_coupling_size_MHz": 54.5, "highest_NQR_line_MHz": 14.4}, "Pt": {"Vzz_1e21_V_per_m2": -13.6, "asymmetry": 0.06, "Vzz_axis": "along c"}, "Ga1": {"Vzz_1e21_V_per_m2": -18.2, "asymmetry": 0.16, "isotope": "69Ga", "quadrupole_coupling_size_MHz": 75.2, "highest_NQR_line_MHz": 37.8}, "Ga2": {"Vzz_1e21_V_per_m2": 11.2, "asymmetry": 0.49, "isotope": "69Ga", "quadrupole_coupling_size_MHz": 46.4, "highest_NQR_line_MHz": 24.1}}}, "structure": {"cell": {"a": 6.494, "b": 12.275, "c": 6.921}, "sites": [["Ba", "4c", 0, 0.2451, 0.25], ["Pd", "4c", 0, 0.9696, 0.25], ["Pt", "4c", 0, 0.5908, 0.25], ["Ga", "4c", 0, 0.78, 0.25], ["Ga", "8e", 0.2797, 0, 0]], "relaxed_in": "r²SCAN", "starting_structure": "a calculated one from the Alexandria database"}, "ground_state": {"method": "r²SCAN", "program": "our DFT code", "energy_above_hull_meV_per_atom": 100, "magnetic_order": "none"}, "notes_on_the_results": {"notes": ["By Löwdin's projections in our DFT code, Pt's d orbitals hold 8.97 electrons, and dxy + dx²−y² − (dxz + dyz)/2 − dz² is +0.03, with z along the axis of Vzz. These counts move charge from anions to cations, so they compare only between sites with like neighbours, and to about 0.03 electron. A positive imbalance makes Vzz more positive, but uneven p orbitals, which aren't counted, often outweigh it.", "The gradient at Pd and Pt is what is left of large parts that cancel. In our repeats of gradients over 0.3 × 10²¹ V/m² that passed our other checks, our DFT code's and VASP's sizes differed by over a quarter at 3 of 36 sites of Pd.", "At Ba, Pd, Ga1 and Ga2, a coarser mesh of k-points may change the gradient by up to a quarter, or by 0.04 × 10²¹ V/m² where it is small.", "Where the asymmetry is near 1, Vzz's sign and axis say little."]}, "run_times": {"this_property": ["Our DFT code, r²SCAN single point with electric field gradients (12 atoms, 672 k-points): 2.0 min on 4 vCPUs (Intel Xeon).", "Our DFT code, r²SCAN single point with electric field gradients on a coarser k-mesh as a check (12 atoms, 320 k-points): 68 s on 4 vCPUs (Intel Xeon).", "Our DFT code, r²SCAN single point (12 atoms, 320 k-points): 24 s on 16 vCPUs (Intel Xeon).", "Together these used 19 vCPU-minutes."]}}